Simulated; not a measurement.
{"material": "Hf0.5Zr0.5O2 with Ge on 6.25% of the cation sites, as a (111) film at -2% biaxial strain", "series": ["Hf0.5Zr0.5O2 with 2 X on cation sites, in a cell of 32 formula units, as a (111) film at -2% strain: the element X changes", "Hf0.5Zr0.5O2 with 2 Ge on cation sites, in a cell of 32 formula units, as a (111) film: the strain changes", "Fluorite oxides with 2 Ge on cation sites, in a cell of 32 formula units, as a (111) film at -2% strain: the host changes", "Hf0.5Zr0.5O2 with n Ge on cation sites, in a cell of 32 formula units, as a (111) film at -2% strain: the number n changes"], "method": "Plane-wave PAW DFT in our DFT code, with static nuclei, in a neutral periodic cell of 32 formula units, Hf15Zr15Ge2O64. Structures were searched with the learned potential PET-MAD, which also proposed the steps, and relaxed on r²SCAN+rVV10's forces at the k-point (¼, ¼, ¼). Values in r²SCAN, PBEsol and LDA are each relaxed again in that functional, on its own lattice, and HSE06's are single points on the r²SCAN+rVV10 structures. Energies, gaps and charges are taken on four k-points that include Γ, after a search for lower electronic states, which also tries spin in the main method, and in the others if the gap is narrow. A gap is between the last filled and the first empty level there, a defect's included. The smooth cutoff is centred at 570 eV, or 510 eV in HSE06. The film is a bulk cell with no surfaces, whose plane is held at this strain from the same composition's stress-free polar phase (positive is tensile). It can stretch and shear out of that plane. The polar phase's long axis is a, its polar and spacer layers alternate along b, and its polar axis is c. Space groups are those of the pure oxides. The starting state was tested for a plateau by relaxing its atoms further, towards 0.001 eV/Å, and then its cell if they moved, and any fall of over 0.5 meV per formula unit was kept. The reversed states and any minimum on a route weren't tested so. The cations are in one fixed quasi-random arrangement. Coordinations are Hoppe's effective ones, with their weighted bond lengths. The dopants' and vacancies' sites aren't searched again in the reversed state, so it can differ in energy. Uniform reversal is a climbing elastic band on which the rows of anions along c are held in step, as is the ions' net shift along a and b. The atoms are otherwise free. A barrier is its top over the starting state. That top wasn't tested for a second unstable direction, so a lower way may lie beside it. The polarisation is half the charge that a reversal moves along c, by Berry phases. Those phases, and the images' and the reversed state's energies, are at (¼, ¼, ¼). The steepest slope is the field along c at which the band's own path would run downhill throughout. Nothing is relaxed in a field, so it only estimates the intrinsic coercive field. Real films switch by nuclei and moving walls, at lower fields. The free path holds no atoms, and its barrier depends on the cell's size. It was searched with PET-MAD, on which its way between the saddles rests. The other methods have only the saddle that is highest in the main one.", "known_errors": ["The checks against measurements give mean differences, for r²SCAN+rVV10 unless another method is named. Our marks were set beforehand. A value's is in brackets, and changes between compositions or stresses have to be within 50% of their size, with 80% going the right way.", "The polarisation by the tetragonal route, against spontaneous ones inferred from Y-doped HfO2 films: 12% off on 3 values (mark 20%). This met our marks.", "That polarisation, against √3 times the remanent one of (111) HfO2 films with Ce, Y or Zr: 2.1 times as large on 5 values (mark 20%); the changes are 46% off; 2 of 2 go the right way. This missed our marks. A remanent value counts only the part of a film that is polar and switches.", "The steepest slope of a uniform reversal's energy against its polarisation, on the route where it's least, against the coercive fields along c of (111) HfO2 films with Ce, Y or Zr: 7.7 times as large on 5 values (mark 50%). This missed our marks. Films switch by nuclei and moving walls.", "Barriers have no measured values. Other dopants weren't checked, nor the effects of vacancies or strain.", "VASP's r²SCAN+rVV10 differs by 4% on 22 barriers (of 74 meV per formula unit on average).", "In undoped crystals, on 24 barriers (of 106 meV per formula unit on average), the differences from the RPA are 5% for r²SCAN+rVV10, 7% for r²SCAN, 5% for PBEsol, 9% for LDA and 12% for HSE06.", "The free path is searched twice, the second time harder, and the lower sound one is kept. ", "Our DFT code warns that the Berry phases' mesh is coarse, but 2×2×4 k-points changed 15 polarisations by 0.3% at most.", "Another quasi-random arrangement of the dopants changed 48 uniform barriers by 11% on average, and 37 meV per formula unit at most."], "doubts": ["Some of these results are doubtful; see the notes after them."], "starting_state": {"r²SCAN+rVV10": {"a_b_c_A": [5.239, 4.98, 5.018], "angles_deg": [88.5, 88.5, 88.6], "volume_per_cation_site_A3": 32.69, "by_element": {"Ge": {"coordination": 5.4, "bond_A": 1.9, "bader_charge_e": 2.53}, "Hf": {"coordination": 6.5, "bond_A": 2.108, "bader_charge_e": 2.72}, "Zr": {"coordination": 6.6, "bond_A": 2.124, "bader_charge_e": 2.69}, "O": {"coordination": 3.2, "bond_A": 2.097, "bader_charge_e": -1.35}}, "mean_anion_shifts_from_fluorite_A": {"tetragonal_along_a": 0.376, "polar_along_c": 0.252, "antipolar_along_c": 0.271}, "mean_stress_in_the_plane_GPa": -8.3}, "gap_eV": {"r²SCAN+rVV10": 4.42, "HSE06": 5.57}}, "uniform_reversal": {"by the tetragonal structure": {"motion": "The threefold oxygens go back through their fluorite sites, and the same layers end polar.", "barrier_meV_per_formula_unit": {"r²SCAN+rVV10": 18.1, "r²SCAN": 14.4, "PBEsol": 19.4, "LDA": 22.1, "HSE06": 10.6}, "HSE06_along_the_band": {"about": "The r²SCAN+rVV10 top is image 3, where the start is 0. HSE06 was run on each inner image whose r²SCAN+rVV10 energy over the start is positive and exceeds 80% of HSE06's at that top, and its highest counts as its top. Its own path wasn't relaxed.", "energy_by_image_meV_per_formula_unit": {"2": 7.7, "3": 10.6, "9": 5.9, "10": 3.7}}, "polarisation_uC_per_cm2": {"r²SCAN+rVV10": 48.2, "r²SCAN": 44.7, "PBEsol": 49.2, "LDA": 52.6}, "steepest_slope_as_a_field_there_and_back_MV_per_cm": {"r²SCAN+rVV10": [13.3, 8.9], "r²SCAN": [12.7, 8.4], "PBEsol": [12.1, 8.3], "LDA": [13.6, 9.9]}, "reversed_state's_energy_meV_per_formula_unit": {"r²SCAN+rVV10": -1.4, "r²SCAN": -0.3, "PBEsol": -2.2, "LDA": -2.5}, "r²SCAN+rVV10": {"tetragonal_minimum": "a distorted one, in which only 53% of the Hf and Zr that could have eight bonds keep them", "note": "A structure on the way lies below both polar states, so they're only metastable against it.", "polarisation_normal_to_the_film_uC_per_cm2": 28.9, "anions'_mean_travel_against_the_cations_A": 0.507, "effective_charge_of_an_anion_over_that_travel_e": -1.94, "images": {"charge_switched_uC_per_cm2": [0.0, 7.8, 15.1, 21.1, 32.4, 45.9, 55.8, 61.1, 69.6, 79.0, 84.1, 89.9, 96.4], "energy_meV_per_formula_unit": [0.0, 6.4, 15.1, 18.3, 6.6, -17.6, -27.5, -17.4, 4.0, 14.2, 11.4, 3.9, -1.4], "largest_force_left_eV_per_A": 0.04}}, "top": {"r²SCAN+rVV10": {"a_b_c_A": [5.266, 5.011, 5.042], "angles_deg": [87.9, 87.9, 87.9], "volume_per_cation_site_A3": 33.2, "by_element": {"Ge": {"coordination": 4.3, "bond_A": 1.823, "bader_charge_e": 2.52}, "Hf": {"coordination": 6.1, "bond_A": 2.095, "bader_charge_e": 2.73}, "Zr": {"coordination": 6.3, "bond_A": 2.122, "bader_charge_e": 2.69}, "O": {"coordination": 3.0, "bond_A": 2.083, "bader_charge_e": -1.35}}, "mean_anion_shifts_from_fluorite_A": {"tetragonal_along_a": 0.351, "polar_along_c": 0.137, "antipolar_along_c": 0.138}, "mean_stress_in_the_plane_GPa": -5.6}, "gap_eV": {"r²SCAN+rVV10": 4.64, "HSE06": 5.78}}}, "with the layers changing roles": {"motion": "The spacer layers turn polar as the polar ones turn into spacers. Halfway is the Pbcn structure, or the tetragonal one where the antipolar shift vanishes.", "barrier_meV_per_formula_unit": {"r²SCAN+rVV10": 19.2, "r²SCAN": 16.9, "PBEsol": 19.6, "HSE06": 13.4}, "HSE06_along_the_band": {"about": "The r²SCAN+rVV10 top is image 9, where the start is 0. HSE06 was run on each inner image whose r²SCAN+rVV10 energy over the start is positive and exceeds 80% of HSE06's at that top, and its highest counts as its top. Its own path wasn't relaxed.", "energy_by_image_meV_per_formula_unit": {"2": 8.1, "3": 13.0, "4": 8.3, "8": 9.4, "9": 13.4, "10": 8.1}}, "polarisation_uC_per_cm2": {"r²SCAN+rVV10": 47.8, "r²SCAN": 43.8, "PBEsol": 49.2, "LDA": 52.8}, "steepest_slope_as_a_field_there_and_back_MV_per_cm": {"r²SCAN+rVV10": [8.1, 6.9], "r²SCAN": [9.1, 6.6], "PBEsol": [7.2, 6.3], "LDA": [7.2, 7.1]}, "reversed_state's_energy_meV_per_formula_unit": {"r²SCAN+rVV10": -0.3, "r²SCAN": -0.4, "PBEsol": -0.4, "LDA": -0.3}, "antipolar_shift_near_halfway_A": {"r²SCAN+rVV10": -0.01, "r²SCAN": -0.01, "PBEsol": -0.01, "LDA": 0.0}, "r²SCAN+rVV10": {"polarisation_normal_to_the_film_uC_per_cm2": 28.6, "anions'_mean_travel_against_the_cations_A": 0.503, "effective_charge_of_an_anion_over_that_travel_e": -1.94, "images": {"charge_switched_uC_per_cm2": [0.0, 8.5, 24.3, 32.9, 39.7, 48.8, 53.8, 61.0, 69.2, 77.4, 86.7, 95.5], "energy_meV_per_formula_unit": [0.0, 5.3, 14.4, 18.4, 12.5, 3.0, -2.0, 4.8, 14.2, 19.5, 15.0, 5.1, -0.3], "largest_force_left_eV_per_A": 0.04}}, "top": {"r²SCAN+rVV10": {"a_b_c_A": [5.26, 5.016, 5.04], "angles_deg": [87.9, 88.0, 87.9], "volume_per_cation_site_A3": 33.18, "by_element": {"Ge": {"coordination": 4.6, "bond_A": 1.854, "bader_charge_e": 2.52}, "Hf": {"coordination": 6.1, "bond_A": 2.1, "bader_charge_e": 2.73}, "Zr": {"coordination": 6.2, "bond_A": 2.121, "bader_charge_e": 2.69}, "O": {"coordination": 3.0, "bond_A": 2.088, "bader_charge_e": -1.35}}, "mean_anion_shifts_from_fluorite_A": {"tetragonal_along_a": 0.341, "polar_along_c": -0.108, "antipolar_along_c": 0.117}, "mean_stress_in_the_plane_GPa": -4.7}, "gap_eV": {"r²SCAN+rVV10": 4.62, "HSE06": 5.77}}}, "across the cation planes": {"motion": "The threefold oxygens go on through a plane of cations, by the Pbcm structure. That moves charge the opposite way to the other two routes.", "barrier_meV_per_formula_unit": {"r²SCAN+rVV10": 131.1, "r²SCAN": 149.9, "PBEsol": 132.5, "LDA": 123.7, "HSE06": 166.0}, "polarisation_uC_per_cm2": {"r²SCAN+rVV10": 74.5, "r²SCAN": 76.9, "PBEsol": 73.7, "LDA": 72.7}, "steepest_slope_as_a_field_there_and_back_MV_per_cm": {"r²SCAN+rVV10": [16.7, 15.3], "r²SCAN": [18.1, 17.6], "PBEsol": [16.0, 15.1], "LDA": [15.8, 14.8]}, "reversed_state's_energy_meV_per_formula_unit": {"r²SCAN+rVV10": -9.2, "r²SCAN": -7.4, "PBEsol": -9.0, "LDA": -9.9}, "r²SCAN+rVV10": {"polarisation_normal_to_the_film_uC_per_cm2": 44.6, "anions'_mean_travel_against_the_cations_A": 0.744, "effective_charge_of_an_anion_over_that_travel_e": -2.04, "images": {"charge_switched_uC_per_cm2": [0.0, 8.0, 18.5, 33.5, 52.6, 75.1, 94.5, 113.1, 128.8, 140.8, 149.0], "energy_meV_per_formula_unit": [0.0, 6.4, 34.5, 74.7, 110.7, 131.2, 113.2, 74.0, 35.0, -0.3, -9.2], "largest_force_left_eV_per_A": 0.04}}, "top": {"r²SCAN+rVV10": {"a_b_c_A": [5.226, 4.945, 4.961], "angles_deg": [89.5, 89.3, 89.1], "volume_per_cation_site_A3": 32.04, "by_element": {"Ge": {"coordination": 5.2, "bond_A": 1.91, "bader_charge_e": 2.49}, "Hf": {"coordination": 6.2, "bond_A": 2.108, "bader_charge_e": 2.71}, "Zr": {"coordination": 6.2, "bond_A": 2.123, "bader_charge_e": 2.68}, "O": {"coordination": 3.0, "bond_A": 2.086, "bader_charge_e": -1.34}}, "mean_anion_shifts_from_fluorite_A": {"tetragonal_along_a": 0.371, "polar_along_c": 0.622, "antipolar_along_c": 0.617}, "mean_stress_in_the_plane_GPa": -3.7}, "gap_eV": {"r²SCAN+rVV10": 4.18, "HSE06": 5.31}}}}, "easiest_uniform_route": {"r²SCAN+rVV10": "by the tetragonal structure or with the layers changing roles (within 2 meV)", "r²SCAN": "by the tetragonal structure", "PBEsol": "by the tetragonal structure or with the layers changing roles (within 2 meV)", "HSE06": "by the tetragonal structure"}, "lowest_free_path_found": {"search": "PET-MAD relaxed 14 paths, towards 3 reversed states. The one that was kept, by its r²SCAN+rVV10 top, began as the route with the layers changing roles, taken as a moving front. It has 2 high summits in PET-MAD, of which r²SCAN+rVV10 refined 2.", "barrier_meV_per_formula_unit": {"r²SCAN+rVV10": 1.2, "r²SCAN": 0.3, "PBEsol": 1.2, "LDA": 2.3}, "PET-MAD": {"deepest_well_on_the_way_under_both_polar_states_meV_per_formula_unit": 33}, "r²SCAN+rVV10": {"barrier_eV_per_cell": 0.04, "barrier_over_the_lowest_uniform_one": 0.07, "rows_of_oxygen_at_the_top": {"under a fifth of the way": 0, "on their way": 1, "over four fifths of the way": 15}}, "top": {"r²SCAN+rVV10": {"a_b_c_A": [5.252, 4.983, 5.027], "angles_deg": [88.4, 88.3, 88.4], "volume_per_cation_site_A3": 32.85, "by_element": {"Ge": {"coordination": 5.2, "bond_A": 1.884, "bader_charge_e": 2.54}, "Hf": {"coordination": 6.5, "bond_A": 2.108, "bader_charge_e": 2.73}, "Zr": {"coordination": 6.5, "bond_A": 2.122, "bader_charge_e": 2.69}, "O": {"coordination": 3.2, "bond_A": 2.096, "bader_charge_e": -1.35}}, "mean_anion_shifts_from_fluorite_A": {"tetragonal_along_a": 0.375, "polar_along_c": -0.224, "antipolar_along_c": 0.249}, "mean_stress_in_the_plane_GPa": -7.6}, "gap_eV": {"r²SCAN+rVV10": 4.43, "HSE06": 5.57}}}, "changes": {"from": "Hf0.5Zr0.5O2 with Ge on 6.25% of the cation sites, as a (111) film at 0% biaxial strain", "the barrier to uniform reversal by the tetragonal structure, in meV per formula unit": {"r²SCAN+rVV10": -13.6, "r²SCAN": -15.5, "PBEsol": -12.9, "HSE06": -15.8, "methods_agree_on_the_sign": "yes"}, "the barrier to uniform reversal with the layers changing roles, in meV per formula unit": "Not compared, as the two cases' bands pass by different structures halfway.", "the barrier to uniform reversal across the cation planes, in meV per formula unit": {"r²SCAN+rVV10": -33.9, "r²SCAN": -33.0, "PBEsol": -30.4, "LDA": -32.6, "HSE06": -34.2, "methods_agree_on_the_sign": "yes"}, "the barrier on the lowest free path found, in meV per formula unit": {"methods_agree_on_the_sign": "yes", "note": "In the other case the free path's top may not be its true saddle."}, "the polarisation that reverses by the tetragonal structure, in μC/cm²": {"r²SCAN+rVV10": 3.4, "r²SCAN": 2.8, "PBEsol": 3.1, "LDA": 3.4, "methods_agree_on_the_sign": "yes"}, "the polarisation that reverses across the cation planes, in μC/cm²": {"r²SCAN+rVV10": -2.6, "r²SCAN": -2.4, "PBEsol": -2.4, "LDA": -2.4, "methods_agree_on_the_sign": "yes"}}, "r²SCAN+rVV10_structure_at_the_top_by_the_tetragonal_structure": {"cell_A": [[10.528, 0.184, 0.182], [0.184, 10.018, 0.182], [0.184, 0.184, 10.081]], "fractional_positions": {"Ge": "0.0158 0.9847 0.0074; 0.2429 0.5075 0.2766", "Hf": "0.0092 0.0041 0.5023; 0.9813 0.2388 0.7556; 0.0012 0.4996 0.5103; 0.9913 0.7395 0.2602; 0.2603 0.2487 0.5134; 0.2555 0.7441 0.5060; 0.4989 0.2569 0.2589; 0.4799 0.2525 0.7531; 0.5130 0.5111 0.9974; 0.5126 0.5031 0.5017; 0.4914 0.7462 0.2485; 0.7305 0.0163 0.7537; 0.7571 0.2557 0.0051; 0.7666 0.2469 0.5013; 0.7605 0.7583 0.0081", "Zr": "0.9920 0.2304 0.2455; 0.0065 0.4913 0.0095; 0.9943 0.7526 0.7636; 0.2535 0.0121 0.2663; 0.2384 0.0096 0.7663; 0.2600 0.2660 0.0346; 0.2354 0.5079 0.7618; 0.2584 0.7454 0.0162; 0.4983 0.0060 0.0044; 0.5083 0.0052 0.5027; 0.4795 0.7460 0.7460; 0.7419 0.0041 0.2484; 0.7470 0.5104 0.2540; 0.7435 0.5156 0.7531; 0.7647 0.7570 0.5150", "O": "0.1510 0.1272 0.1414; 0.1117 0.1454 0.3936; 0.1419 0.1477 0.6469; 0.0756 0.1105 0.8926; 0.0954 0.3742 0.1545; 0.1770 0.4096 0.4133; 0.0776 0.3996 0.6680; 0.1635 0.3838 0.9095; 0.1623 0.6191 0.1611; 0.0992 0.6458 0.4039; 0.1433 0.6475 0.6475; 0.1033 0.6325 0.9005; 0.0841 0.8768 0.1378; 0.1654 0.8948 0.4041; 0.0804 0.9020 0.6579; 0.1607 0.8785 0.9006; 0.4017 0.1345 0.1423; 0.3590 0.1156 0.3917; 0.3919 0.1157 0.6396; 0.3353 0.1228 0.8977; 0.3362 0.3854 0.1841; 0.4271 0.3472 0.4268; 0.3256 0.3580 0.6655; 0.4175 0.3602 0.9197; 0.4108 0.6349 0.1163; 0.3481 0.6087 0.3676; 0.3902 0.6152 0.6211; 0.3531 0.6167 0.8783; 0.3380 0.8698 0.1569; 0.4176 0.8503 0.4125; 0.3260 0.8589 0.6579; 0.4120 0.8612 0.9064; 0.6483 0.1342 0.1214; 0.6094 0.1331 0.3722; 0.6389 0.1413 0.6198; 0.5865 0.1328 0.8716; 0.5938 0.3919 0.1475; 0.6679 0.3881 0.3995; 0.5809 0.3977 0.6597; 0.6662 0.3970 0.9002; 0.6520 0.6333 0.1222; 0.6029 0.6303 0.3697; 0.6411 0.6355 0.6204; 0.6048 0.6428 0.8715; 0.5864 0.8946 0.1578; 0.6668 0.8942 0.4087; 0.5837 0.8948 0.6595; 0.6651 0.9014 0.9117; 0.9070 0.0914 0.1137; 0.8584 0.1141 0.3721; 0.8919 0.1167 0.6247; 0.8290 0.1395 0.8623; 0.8413 0.3487 0.1583; 0.9264 0.3538 0.4060; 0.8340 0.3634 0.6497; 0.9147 0.3618 0.9064; 0.9066 0.6053 0.1439; 0.8529 0.6150 0.3902; 0.8974 0.6217 0.6397; 0.8539 0.6252 0.8876; 0.8286 0.8386 0.1742; 0.9211 0.8600 0.4112; 0.8326 0.8606 0.6696; 0.9179 0.8745 0.9228"}}, "notes_on_the_results": {"doubts": ["In r²SCAN+rVV10 the band by the tetragonal structure passes through a structure 26 meV per formula unit below both polar states. The barrier that is given counts from the start, and the climb out of that structure is larger.", "In PET-MAD the free path passes through a structure 33 meV per formula unit below both polar states. The barrier that is given counts from the start, and the climb out of that structure is larger.", "The structure found as the free path's top lies no higher than an end of its path in HSE06 (-1.6 meV per formula unit), so it's no top there, and isn't given as a barrier."]}, "run_times": ["tighter r²SCAN+rVV10 relaxations of the phases in our DFT code, 6 runs (96 atoms): 62 to 151 s each on 8 vCPUs (AMD EPYC, AMD EPYC 9755, Intel Xeon).", "one route's r²SCAN+rVV10 relaxations and elastic bands in our DFT code, with starts and steps from PET-MAD, 4 runs (96 atoms): 559 to 1,743 s each on 8 vCPUs (AMD EPYC, Intel Xeon).", "a search for paths with PET-MAD, and its r²SCAN+rVV10 saddles in our DFT code, 2 runs (96 atoms): 1,033 to 1,623 s each on 16 vCPUs (AMD EPYC).", "r²SCAN+rVV10 single points in our DFT code, with a search for lower electronic states and Bader charges (96 atoms): 1,318 s on 8 vCPUs (AMD EPYC).", "the phases, bands and saddle relaxed again in r²SCAN, in our DFT code, with steps from PET-MAD (96 atoms): 4,965 s on 8 vCPUs (Intel Xeon).", "tighter r²SCAN relaxations of the phases in our DFT code (96 atoms): 221 s on 8 vCPUs (Intel Xeon).", "r²SCAN single points in our DFT code, with a search for lower electronic states (96 atoms): 929 s on 8 vCPUs (Intel Xeon).", "the phases, bands and saddle relaxed again in PBEsol, in our DFT code, with steps from PET-MAD (96 atoms): 1,416 s on 8 vCPUs (Intel Xeon).", "tighter PBEsol relaxations of the phases in our DFT code (96 atoms): 559 s on 8 vCPUs (Intel Xeon).", "PBEsol single points in our DFT code, with a search for lower electronic states (96 atoms): 154 s on 8 vCPUs (AMD EPYC).", "the phases, bands and saddle relaxed again in LDA, in our DFT code, with steps from PET-MAD (96 atoms): 1,572 s on 8 vCPUs (Intel Xeon).", "tighter LDA relaxations of the phases in our DFT code (96 atoms): 186 s on 8 vCPUs (AMD EPYC).", "LDA single points in our DFT code, with a search for lower electronic states (96 atoms): 159 s on 8 vCPUs (Intel Xeon).", "HSE06 single points in our DFT code, with a search for lower electronic states (96 atoms): 2,835 s on 16 vCPUs (Intel Xeon).", "r²SCAN+rVV10 single points in our DFT code, with a search for lower electronic states and Berry phases (96 atoms): 2,136 s on 8 vCPUs (Intel Xeon).", "r²SCAN single points in our DFT code, with a search for lower electronic states and Berry phases (96 atoms): 1,850 s on 8 vCPUs (Intel Xeon).", "PBEsol single points in our DFT code, with a search for lower electronic states and Berry phases (96 atoms): 466 s on 8 vCPUs (Intel Xeon).", "LDA single points in our DFT code, with a search for lower electronic states and Berry phases (96 atoms): 504 s on 8 vCPUs (Intel Xeon).", "HSE06 single points in our DFT code, with a search for lower electronic states, 2 runs (96 atoms): 37 to 60 s each on one H100."]}